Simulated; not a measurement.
{"formula": "Ag2BeSnSe4", "space_group": "I-4", "property": "Seebeck coefficient against doping and temperature", "of": {"carriers": "electrons"}, "method": {"name": "Boltzmann equation at a constant relaxation time, on HSE06's bands with spin–orbit coupling, as our own script fitted them to its levels and r²SCAN's", "program": "The DFT code and BoltzTraP2 26.3.1", "known_error": "In our tests on 16 doped crystals with gaps under 1 eV in r²SCAN, it missed 66 measured coefficients by 20 μV/K in the median, and nine in ten by under 70."}, "notes": ["BoltzTraP2 interpolated the bands from 326 k-points that symmetry leaves distinct, and misses further points near the edges by about 2 meV.", "Each mass is that of one parabolic band with as many electrons and the same conductivity or Seebeck coefficient.", "The values without an axis are for grains of all orientations side by side.", "While one sign of carrier conducts, the coefficient depends on how the relaxation time changes with energy, and not on its length. The second set of values has scattering in proportion to the density of states, which in doped crystals missed measurements by more, nearly always falling short, and sometimes had the wrong sign.", "Doping only moves the Fermi level in the static crystal's bands, which is crude at 10²¹ per cm³. Phonon drag and polarons are left out, and whether the crystal can be so doped or so heated isn't calculated.", "The remaining notes are on the crystal's structure and ground state.", "r²SCAN+rVV10 puts Cu's and Ag's filled d levels too high, so such a compound's gap is typically 0.6 to 1.1 eV too narrow, and can close."], "caution": "Some of these results are doubtful; see the notes after them.", "structure": {"cell": {"a": 5.965, "c": 10.844}, "sites": [["Ag", "2a", 0, 0, 0], ["Ag", "2c", 0, 0.5, 0.25], ["Be", "2b", 0, 0, 0.5], ["Sn", "2d", 0, 0.5, 0.75], ["Se", "8g", 0.2159, 0.227, 0.6127]], "relaxed_in": "r²SCAN+rVV10", "starting_structure": "a calculated one from the Alexandria database"}, "values": {"net_doping_per_cm3": [1e+18, 1e+19, 1e+20, 1e+21], "seebeck_coefficient_microvolt_per_K": {"300 K": [-253, -96, -29, null], "600 K": [-347, -166, -68, null], "900 K": [-412, -226, -109, null]}, "seebeck_coefficient_with_scattering_by_density_of_states_microvolt_per_K": {"300 K": [-200, -57, 7, null], "600 K": [-286, -110, 8, null], "900 K": [-340, -153, -7, null]}, "seebeck_coefficient_by_axis_microvolt_per_K": {"a": {"300 K": [-253, -96, -29, null], "600 K": [-347, -167, -69, null], "900 K": [-414, -227, -113, null]}, "c": {"300 K": [-253, -95, -28, null], "600 K": [-346, -165, -65, null], "900 K": [-410, -223, -101, null]}}, "conductivity_over_relaxation_time_1e18_per_ohm_m_s": {"300 K": [0.17, 1.6, 10, null], "600 K": [0.16, 1.5, 9.9, null], "900 K": [0.14, 1.3, 9.0, null]}, "conductivity_over_relaxation_time_by_axis_1e18_per_ohm_m_s": {"a": {"300 K": [0.17, 1.6, 11, null], "600 K": [0.16, 1.5, 10, null], "900 K": [0.14, 1.3, 9.2, null]}, "c": {"300 K": [0.17, 1.6, 10, null], "600 K": [0.16, 1.4, 9.6, null], "900 K": [0.14, 1.3, 8.6, null]}}, "undoped_seebeck_coefficient_microvolt_per_K": {"900 K": -539}, "undoped_seebeck_coefficient_with_scattering_by_density_of_states_microvolt_per_K": {"900 K": -766}, "undoped_seebeck_coefficient_by_axis_microvolt_per_K": {"a": {"900 K": -537}, "c": {"900 K": -544}}, "undoped_conductivity_over_relaxation_time_1e18_per_ohm_m_s": {"900 K": 0.00098}, "undoped_conductivity_over_relaxation_time_by_axis_1e18_per_ohm_m_s": {"a": {"900 K": 0.00099}, "c": {"900 K": 0.00097}}, "undoped_carriers_of_each_sign_per_cm3": {"900 K": 6000000000000000.0}, "fermi_level_above_the_conduction_band_bottom_eV": {"300 K": [0.0, 0.1, 0.39, null], "600 K": [-0.07, 0.07, 0.36, null], "900 K": [-0.17, 0.03, 0.32, null]}, "conductivity_mass_in_electron_masses": {"300 K": [0.16, 0.18, 0.27, null], "600 K": [0.18, 0.19, 0.28, null], "900 K": [0.21, 0.22, 0.31, null]}, "seebeck_mass_in_electron_masses": {"300 K": [0.15, 0.16, 0.21, null], "600 K": [0.16, 0.17, 0.25, null], "900 K": [0.18, 0.19, 0.29, null]}, "highest_power_factor_over_relaxation_time_1e10_W_per_m_K2_s": {"300 K": 2.6, "600 K": 8.9, "900 K": 17}, "doping_at_that_power_factor_per_cm3": {"300 K": 2e+20, "600 K": 3e+20, "900 K": 3e+20}, "seebeck_coefficient_at_that_power_factor_microvolt_per_K": {"300 K": -39, "600 K": -70, "900 K": -92}, "with_a_coefficient_of_at_least_100_microvolt_per_K": {"highest_power_factor_over_relaxation_time_1e10_W_per_m_K2_s": {"300 K": 1.5, "600 K": 4.1, "900 K": 14}, "doping_at_that_power_factor_per_cm3": {"300 K": 5e+18, "600 K": 2e+19, "900 K": 2e+20}, "seebeck_coefficient_at_that_power_factor_microvolt_per_K": {"300 K": -130, "600 K": -132, "900 K": -100}}, "gap_of_these_bands_eV": 1.39}, "ground_state": {"method": "r²SCAN+rVV10", "program": "dft", "energy_above_hull_meV_per_atom": 15, "magnetic_order": "none"}, "notes_on_the_results": {"notes": ["The bands are r²SCAN's, corrected by a fit to HSE06's own levels at 41 k-points. Near the edges the fit misses a point that is left out of it by about 2 meV, on average.", "The bands have a gap of 1.39 eV, against a gap of 0.85 eV in r²SCAN with spin–orbit coupling.", "Within 0.3 eV of their bottom, the conduction bands have minima at Γ (one valley).", "The undoped values hang on the gap, and the coefficient above all on the assumption that electrons and holes have the same relaxation time. At 900 K they hold only for a perfect crystal, since a real one's defects can outnumber so few carriers. At 900 K the coefficient can be tens of μV/K off, since the sums count no state over 18 kT from the Fermi level. At 300 and 600 K the gap is too wide for the sums to give them.", "A null Seebeck coefficient at one doping is where the Fermi level would lie over 0.5 eV beyond the gap, which wasn't calculated.", "The highest power factor is sought among the dopings of 10¹⁷ to 10²¹ per cm³ that give the coefficient the carriers' own sign, and leave the Fermi level within 0.5 eV of the gap. At 300, 600 and 900 K it is still rising at one of those limits. At 300, 600 and 900 K its coefficient is under 100 μV/K in size, so the carriers' own conduction of heat would leave a poor thermoelectric."]}, "run_times": {"this_property": ["r²SCAN single point, 2 runs (8 atoms): 10 s (4×4×4 k-mesh) and 19 s (200 k-points) on 4 vCPUs (AMD EPYC).", "r²SCAN single point with band energies, 2 runs (8 atoms, 128 k-points): 15 s (bands at 3 k-points) and 32 s (bands at 97 k-points) on 4 vCPUs (AMD EPYC).", "r²SCAN+SOC single point with band energies, 8 runs (8 atoms, 5×5×5 k-mesh): from 14 s (bands at 3 k-points) to 39 s (bands at 90 k-points) on 16 vCPUs (AMD EPYC), summing to 3.7 min.", "Gaussian-process model of a hybrid's correction to the bands, 3 runs: 1 to 2 s each on 4 vCPUs (AMD EPYC), summing to 5 s.", "HSE06+SOC single point with band energies, 2 runs (8 atoms, 16 k-points, light settings): 3.3 min (bands at 16 k-points) and 3.6 min (bands at 20 k-points) on 16 vCPUs (AMD EPYC).", "BoltzTraP2, band interpolation and Boltzmann transport (8 atoms, 10 bands, 326 irreducible k-points): 10 s on 4 vCPUs (AMD EPYC).", "BoltzTraP2, band interpolation and search for valleys (8 atoms, 10 bands, 326 irreducible k-points): 9 s on 4 vCPUs (AMD EPYC).", "Together these used 2.9 vCPU-hours."]}}